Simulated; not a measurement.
{"formula": "Sc2Hf3N4", "space_group": "P-3m1", "property": "Bader charges", "method": {"name": "r²SCAN, with Bader's analysis of the density", "program": "our DFT code", "known_error": "In our tests on over 100 crystals, our DFT code's and VASP's mean charges of an element differed by 0.01 e in the median, and by about 0.3 e at most, in perchlorates, where our DFT code's match a calculation with all the electrons."}, "notes": ["A Bader charge is not an oxidation state: in a salt it's usually smaller, and in an alloy it also counts how the atoms share the space.", "Our own script averages the atoms' charges, and gives any maximum of the density on a bond between two like atoms of a non-metal or metalloid to those atoms.", "Electrons between the atoms, as in an electride, count as an atom's unless the density has a maximum there.", "The values leave out spin–orbit coupling."], "caution": "Some of these results are doubtful; see the notes after them.", "structure": {"cell": {"a": 3.199, "c": 12.966}, "sites": [["Sc", "2d", "1/3", "2/3", 0.2038], ["Hf", "1a", 0, 0, 0], ["Hf", "2d", "1/3", "2/3", 0.5992], ["N", "2c", 0, 0, 0.3006], ["N", "2d", "1/3", "2/3", 0.9038]], "relaxed_in": "r²SCAN", "starting_structure": "a calculated one from the Alexandria database"}, "values": {"mean_charges_e": {"Sc": 1.78, "Hf": null, "N": -1.94}, "mean_basin_volumes_Å3": {"Sc": 8.9, "Hf": 14.4, "N": 13.1}, "electrons_outside_the_atoms_per_formula_unit": null}, "ground_state": {"method": "r²SCAN", "program": "our DFT code", "energy_above_hull_meV_per_atom": 11, "magnetic_order": "none"}, "notes_on_the_results": {"notes": ["The density has maxima away from the nuclei, whose 0.32 electrons per formula unit belong to no atom.", "Some are so faint that a small change of the density could remove them. Hf has +1.51 e with them and about +1.40 without, so its charge is not settled."]}, "run_times": {"this_property": ["Our DFT code, r²SCAN single point with Bader charges (9 atoms, 900 k-points): 25 s on 4 vCPUs (AMD EPYC)."]}}